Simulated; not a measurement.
{"formula": "K2ScU3O11", "space_group": "C2/c", "property": "magnetic ground state among collinear orders", "method": {"name": "r²SCAN+U (U = 1 eV on uranium)", "program": "dft", "known_error": "On oxides and halides of Ce and uranium we have tested it on only two measured magnets, which are too few to give its error."}, "notes": ["The moments are spins alone, and a site's is that within a sphere whose radius is about 0.4 of its atom's shortest bond.", "A label such as U1 counts that element's sites, in the structure's order.", "The values with spin–orbit coupling rest on a further run, with no atom moved and the spins started along c. All the others leave it out. A small change in an actinide's spin doesn't show that the coupling matters little.", "The moments on uranium are the spins alone, without the orbital moment, which opposes the spin and is usually as large or larger. The real moments on uranium, and their order, may be quite different, or they may vanish.", "In our tests on UO₂, CeO₂ and CeF₃, the gap in r²SCAN+U was about 1 to 3 eV too narrow (against the measured gaps in Chen and Kaltsoyannis, J. Phys. Chem. C 126, 11426, 2022; Lukens et al., Chemical Science, 2023; and Itoh et al., Journal of Luminescence, 2009).", "With spin–orbit coupling a gap in r²SCAN+U is usually too narrow, so it needn't be nearer the real one than the gap without.", "With a U, an order of the f orbitals can distort a crystal far more than it really does."], "caution": "Some of these results are doubtful; see the notes after them.", "values": {"magnetic_order": "antiferromagnetic", "kind_of_order_is_decided_in_this_method": false, "net_moment_μB_per_formula_unit": 0.0, "site_moments_μB": {"U1": [0.83, -0.83], "O2": [0.04, -0.04]}, "with_spin_orbit": {"sizes_of_spin_moments_μB": {"U": {"from": 0.01, "to": 0.76}}}, "without_it_on_the_same_k_points": {"sizes_of_spin_moments_μB": {"U": {"from": 0.01, "to": 0.83}}}, "list_of_orders": [{"order": "the ground state's order (spins opposed in all of the U1–U1 pairs at 6.70 Å, none at 6.78 Å and none at 6.84 Å)", "energy_meV_per_magnetic_atom": -0.2}, {"order": "spins opposed in half of the U1–U1 pairs at 6.70 Å, all at 6.78 Å and half at 6.84 Å", "energy_meV_per_magnetic_atom": -0.2}, {"order": "spins opposed in all of the U1–U1 pairs at 6.70 Å, all at 6.78 Å and half at 6.84 Å", "energy_meV_per_magnetic_atom": -0.1}, {"order": "spins opposed in none of the U1–U1 pairs at 6.70 Å, all at 6.78 Å and half at 6.84 Å", "energy_meV_per_magnetic_atom": -0.1}, {"order": "parallel spins", "energy_meV_per_magnetic_atom": 0}]}, "structure": {"cell": {"a": 11.875, "b": 6.779, "c": 13.032, "beta": 107.77}, "sites": [["K", "8f", 0.0769, 0.2462, 0.4863], ["Sc", "4c", 0.25, 0.25, 0], ["U", "4e", 0, 0.8842, 0.25], ["U", "8f", 0.1818, 0.4309, 0.2493], ["O", "4e", 0, 0.4973, 0.25], ["O", "8f", 0.0877, 0.1324, 0.9087], ["O", "8f", 0.1278, 0.1286, 0.2466], ["O", "8f", 0.1556, 0.2535, 0.7119], ["O", "8f", 0.1558, 0.3969, 0.0952], ["O", "8f", 0.2255, 0.4852, 0.4034]], "relaxed_in": "r²SCAN+U (U = 1 eV on uranium)", "starting_structure": "a guess, made by putting other elements into another crystal's structure, and relaxing or resizing it with learned potentials"}, "ground_state": {"method": "r²SCAN+U", "program": "dft", "energy_above_hull_meV_per_atom": 15}, "notes_on_the_results": {"notes": ["By their coarse meshes of k-points, the list's energies can be several meV off.", "The lowest orders that were compared lie within 1 meV per magnetic atom of each other, so in this method the crystal would order only below about 10 K, if at all, unless other pairs of spins couple more strongly.", "The crystal's relaxation began in space group R32 with 34 atoms in the primitive cell, and didn't keep that symmetry.", "The magnetic order is undecided, since the lowest states are too close to rank with confidence. One of them has a net moment of 1.0 μB per formula unit, and the values are for another. Spins are opposed in all of the U1–U1 pairs at 6.70 Å and in none at 6.78 Å. The spins form alternating (001) layers, 6.2 Å apart. With its spins parallel, the net moment is 1.00 μB per formula unit, which counts the spin outside the spheres too.", "This is the lowest state found from ten collinear starts. The list's distances and energies, per magnetic atom, are from rougher runs with fewer k-points, on the structure relaxed from parallel spins. With the full k-points, and relaxed only where that promised a gain, this state lies 0.1 meV per magnetic atom below parallel spins. Relaxing this order promised next to no gain, so its structure is the one to which the parallel start relaxed. The list leaves out further states, from −0.1 up. The atoms that count as magnetic here are 1/3 of the U.", "The electrons with a U may settle in several states, and this is the lowest that a search found in this cell. The orbitals with a U have less symmetry than the starting structure, and the atoms were free to follow.", "The ground state's band edges weren't searched for again with spin–orbit coupling, so its gap with that may be too wide."]}}